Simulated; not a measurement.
{"formula": "Sb3TeCl7", "space_group": "Cm", "property": "electric field gradients and quadrupole couplings", "method": {"name": "r²SCAN+rVV10", "program": "dft", "known_error": "In our tests on 74 crystals, 83 quadrupole couplings of various elements lay typically 10% from the measured ones, and within 25% four times in five, though small ones can be far off."}, "notes": ["The gradients are for atoms at rest. Vzz is the tensor's principal value of largest size. A coupling is the size of eQVzz/h, for the isotope's tabulated quadrupole moment Q (Stone, IAEA, INDC(NDS)-0833, 2021). A site's number counts its element's sites in the structure's order.", "Spin–orbit coupling is left out, which can move the gradients at and beside Sb and Te. In our tests it moved some heavy elements' by next to nothing, and Bi's in Bi₂Se₃ by over half.", "The remaining notes are on the crystal's structure and ground state.", "The gap of a halide in r²SCAN+rVV10 is typically 25 to 35% too narrow, by our tests.", "With spin–orbit coupling a gap in r²SCAN+rVV10 is usually too narrow, so it needn't be nearer the real one than the gap without."], "caution": "Some of these results are doubtful; see the notes after them.", "values": {"sites": {"Sb1": {"Vzz_1e21_V_per_m2": -28.2, "asymmetry": 0.36, "isotope": "121Sb", "quadrupole_coupling_size_MHz": 370, "highest_NQR_line_MHz": 108}, "Sb2": {"Vzz_1e21_V_per_m2": 15.7, "asymmetry": 0.99, "isotope": "121Sb", "quadrupole_coupling_size_MHz": 206, "highest_NQR_line_MHz": 54.6}, "Te": {"Vzz_1e21_V_per_m2": 14.7, "asymmetry": 0.45}, "Cl1": {"Vzz_1e21_V_per_m2": -11.3, "asymmetry": 0.21, "Vzz_axis": "at 89° to its shortest bond (to Sb)", "isotope": "35Cl", "quadrupole_coupling_size_MHz": 22.3, "highest_NQR_line_MHz": 11.2}, "Cl2": {"Vzz_1e21_V_per_m2": -12.5, "asymmetry": 0.4, "Vzz_axis": "at 90° to its shortest bond (to Sb)", "isotope": "35Cl", "quadrupole_coupling_size_MHz": 24.6, "highest_NQR_line_MHz": 12.6}, "Cl3": {"Vzz_1e21_V_per_m2": -5.72, "asymmetry": 0.01, "Vzz_axis": "at 87° to its shortest bond (to Sb)", "isotope": "35Cl", "quadrupole_coupling_size_MHz": 11.3, "highest_NQR_line_MHz": 5.65}, "Cl4": {"Vzz_1e21_V_per_m2": 18.2, "asymmetry": 0.34, "Vzz_axis": "towards a neighbouring Sb", "isotope": "35Cl", "quadrupole_coupling_size_MHz": 35.9, "highest_NQR_line_MHz": 18.3}, "Cl5": {"Vzz_1e21_V_per_m2": 17.6, "asymmetry": 0.27, "Vzz_axis": "towards a neighbouring Sb", "isotope": "35Cl", "quadrupole_coupling_size_MHz": 34.8, "highest_NQR_line_MHz": 17.6}}}, "structure": {"cell": {"a": 12.496, "b": 7.975, "c": 9.673, "beta": 132.47}, "sites": [["Sb", "2a", 0, 0, 0], ["Sb", "4b", 0.2826, 0.2496, 0.4987], ["Te", "2a", 0.0446, 0, 0.3283], ["Cl", "2a", 0.4734, 0, 0.6348], ["Cl", "2a", 0.5904, 0, 0.352], ["Cl", "2a", 0.9982, 0, 0.6536], ["Cl", "4b", 0.2491, 0.2571, 0.2216], ["Cl", "4b", 0.3222, 0.2749, 0.8616]], "relaxed_in": "r²SCAN+rVV10", "starting_structure": "a guess, made by putting other elements into a known structure and scaling its cell"}, "ground_state": {"method": "r²SCAN+rVV10", "program": "dft", "energy_above_hull_meV_per_atom": 74, "magnetic_order": "none"}, "notes_on_the_results": {"notes": ["By Löwdin's projections, Cl2's p orbital along the axis of Vzz holds 1.95 electrons, and the two across it 1.72 each on average; Cl4's p orbital along the axis of Vzz holds 1.57 electrons, and the two across it 1.90 each on average; Cl5's p orbital along the axis of Vzz holds 1.58 electrons, and the two across it 1.91 each on average. These counts move charge from anions to cations, so they compare only between sites with like neighbours, and to about 0.03 electron. In our tests such counts followed large changes of a gradient, but not always those of about 10%.", "Where the asymmetry is near 1, Vzz's sign and axis say little.", "The remaining notes are on the crystal's structure and ground state.", "The crystal's relaxation moved far from the starting structure."]}, "run_times": {"this_property": ["r²SCAN+rVV10 single point with electric field gradients (11 atoms, 108 k-points): 31 s on 16 vCPUs (Intel Xeon).", "r²SCAN+rVV10 single point (11 atoms, 108 k-points): 30 s on 16 vCPUs (Intel Xeon).", "Together these used 16 vCPU-minutes."]}}